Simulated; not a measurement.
{"formula": "Hf5ZrC4", "space_group": "C2/m", "property": "Bader charges", "method": {"name": "r²SCAN, with Bader's analysis of the density", "program": "our DFT code", "known_error": "In our tests on over 100 crystals, our DFT code's and VASP's mean charges of an element differed by 0.01 e in the median, and by about 0.3 e at most, in perchlorates, where our DFT code's match a calculation with all the electrons."}, "notes": ["Sites are numbered by element in the order of the structure's list, and are given only where an element's atoms differ by 0.05 e or more.", "A Bader charge is not an oxidation state: in a salt it's usually smaller, and in an alloy it also counts how the atoms share the space.", "Our own script averages the atoms' charges, and gives any maximum of the density on a bond between two like atoms of a non-metal or metalloid to those atoms.", "Electrons between the atoms, as in an electride, count as an atom's unless the density has a maximum there.", "The values leave out spin–orbit coupling."], "structure": {"cell": {"a": 14.221, "b": 3.303, "c": 6.604, "beta": 104.31}, "sites": [["Hf", "2a", 0, 0, 0], ["Hf", "4i", 0.3349, 0, 0.1796], ["Hf", "4i", 0.3349, 0, 0.6496], ["Zr", "2c", 0, 0, 0.5], ["C", "4i", 0.1702, 0, 0.591], ["C", "4i", 0.4973, 0, 0.242]], "relaxed_in": "r²SCAN", "starting_structure": "a calculated one from the Alexandria database"}, "values": {"mean_charges_e": {"Hf": 1.4, "Zr": 1.92, "C": -2.23}, "charges_of_unlike_sites_e": {"Hf1": 1.45, "Hf2": 1.25, "Hf3": 1.53, "C1": -2.26, "C2": -2.2}, "mean_basin_volumes_Å3": {"Hf": 16.2, "Zr": 11.4, "C": 14.4}}, "ground_state": {"method": "r²SCAN", "program": "our DFT code", "energy_above_hull_meV_per_atom": 76, "magnetic_order": "none"}, "run_times": {"this_property": ["Our DFT code, r²SCAN single point with Bader charges (10 atoms, 600 k-points): 24 s on 16 vCPUs (AMD EPYC)."]}}